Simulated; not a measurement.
{"formula": "BaSrTi2O6", "space_group": "I4mm", "property": "a calculation that gave no result", "of": {"calculation": "a search for hops in a learned potential", "settings": {"ion": "Ba", "by": "interstitial"}}, "method": {"name": "a search for hops in a learned potential, for the crystal as relaxed in r²SCAN", "program": "UPET 0.3.1, and the DFT code"}, "notes": ["The remaining notes are on the crystal's structure and ground state.", "The gap in r²SCAN is typically 20 to 30% too narrow, by our tests."], "structure": {"cell": {"a": 5.574, "c": 8.021}, "sites": [["Ba", "2a", 0, 0, 0], ["Sr", "2a", 0, 0, 0.4944], ["Ti", "4b", 0, 0.5, 0.2428], ["O", "4b", 0, 0.5, 0.0125], ["O", "8c", 0.2489, 0.2489, 0.2593]], "relaxed_in": "r²SCAN", "starting_structure": "an ordered model of a disordered alloy, made by putting other elements into a structure from the Materials Project or the Crystallography Open Database and relaxing it with the learned potential PET-OMat"}, "ground_state": {"method": "r²SCAN", "program": "dft", "energy_above_hull_meV_per_atom": 10, "magnetic_order": "none"}, "notes_on_the_results": {"notes": ["No barrier is given for interstitial Ba, since the search in the learned potential failed to reach the saddle of a hop that may decide the barrier, and a second search, in PET-OMat, gave no sound path either. So DFT had no sound path to calculate. The search ran in the learned potential PET-MAD, in a supercell of 80 atoms that repeats every 11.1 Å, with the crystal's lattice held. The interstitial and its saddles were then relaxed again in a cell of 320 atoms (15.8 Å), whose energies are given. The potential has no notion of charge. In PET-MAD the perfect supercell is slightly unstable: relaxed from small random shifts, its atoms end up to 0.06 Å from their sites, and its energy falls by 0.5 meV per atom, or 0.04 eV in all. The hops are those of the distorted supercell, with one of each kind standing for the rest. The interstitial can rest in several forms. Form A is at (0.00, 0.00, 0.36), with 4 O at 2.39 Å and 1 Sr at 2.57 Å (1 atom of Sr has moved 1.5 Å). Form B, which is 0.14 eV higher, is at (0.50, 0.50, 0.15), with 4 O at 2.39 Å and 1 Sr at 2.57 Å (1 atom of Sr has moved 1.3 Å). Form C, which is 0.29 eV higher, is at (0.36, 0.36, 0.01), with 4 O at 2.38 to 2.41 Å and 1 Sr at 2.57 Å (1 atom of Sr has moved 1.4 Å). Energies are counted from the interstitial's lowest form. The interstitial's lowest hops are one from form B to form C, of 1.62 Å along ⟨111⟩, with its saddle at 1.13 eV; one from form A to form C, of 1.63 Å along ⟨111⟩, at 1.15 eV; one from form A to form C, of 4.96 Å, at 2.52 eV (4.04 in the smaller cell); one from form B to form C, in which 2 atoms move together, by 4.23 and 2.80 Å, at 2.67 eV; one from form A to form C, in which 2 atoms move together, by 4.11 and 2.90 Å, at 2.74 eV. Of 40 candidate hops, 33 were followed to a saddle. As the potential relaxes them, without DFT, the hops that it followed to a saddle cross the crystal in the ab plane at 2.52 eV, which fails a check and may be far off. That figure doesn't count as a value. Halfway along, and roughly relaxed by the potential in the smaller cell, one hop whose saddle wasn't reached lies at 3.36 eV. The search broke down there, so that is no result. The search was then repeated with PET-OMat as the potential. As the potential relaxes them, without DFT, the hops that it followed to a saddle cross the crystal in the ab plane at 1.72 eV, which fails a check and may be far off. That figure doesn't count as a value. Halfway along, and roughly relaxed by the potential in the smaller cell, one hop whose saddle wasn't reached lies at 2.42 eV. The search broke down there, so that is no result. Its band had its highest image at 4.53 eV when given up, which is no result either. Every barrier, place, length and energy here, but the perfect crystal's, comes from structures that the learned potential relaxed and DFT didn't. Fixed settings of the search for hops, unless a run says otherwise: BFGS relaxes the defect's forms to 0.015 eV/Å or for 150 steps, whichever comes first. A band starts with 5 to 9 images between its ends, and has springs of 1 eV/Å² and the improved tangent. FIRE moves it to 0.3 eV/Å or for 25 steps, and then, with its top image climbing and looser limits for the others, to 0.04 eV/Å or for 80 steps. A band that passes a resting place is split there. A top image that hasn't settled is then moved on its own, by BFGS. A hop is given up if its ends relax to other places, if over 0.12 eV/Å is left on its top image, or if an atom jumps over 2.2 Å between images. In a larger cell BFGS relaxes each form and saddle to 0.01 eV/Å or for 110 steps, with a saddle kept from moving along its band. Any band still running 120 minutes into the search is stopped, and so is any relaxation at 180 minutes. Within one search, any second potential only recalculates the energies, with no atom moved, and its figures aren't given here."]}, "run_times": {"this_calculation": ["The learned potential PET-MAD, relaxations and nudged elastic bands for an interstitial's hops (81 atoms, at least 33 paths, minima and saddles relaxed again with 321 atoms): 2.2 h on 16 vCPUs (Intel Xeon).", "The learned potential PET-OMat, relaxations and nudged elastic bands for an interstitial's hops (81 atoms, at least 30 paths, minima and saddles relaxed again with 321 atoms): 2.1 h on 16 vCPUs (AMD EPYC).", "Together these used 68 vCPU-hours."]}}